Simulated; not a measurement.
{"formula": "K2U3O8(TeO3)2", "space_group": "P-1", "property": "orbital make-up of the electronic states", "method": {"name": "r²SCAN, with Löwdin's projections of the states", "program": "our DFT code", "known_error": "In our tests on 61 crystals, our DFT code and VASP agreed within 0.05 eV on a centre and 1 point on a share nine times in ten, but another choice of orbitals often changes a share by 10 to 60% of itself, and typically moves a centre by 0.1 eV, or by 0.3 for an early metal's d and 0.7 for a metal's p."}, "notes": ["Our DFT code projects the states on free atoms' orbitals, made orthogonal by Löwdin's method, and our own script averages over energy, so counts and shares are approximate.", "A shell's centre is the mean energy of the middle 80% of its filled states, over all its element's atoms, and its marks are the means around their 10% and 90% points. Its count includes its share of the bonds, so a formally empty shell has one too.", "What a shell has below the lowest energy that is counted, as in the 2s bands of N, O and F, is left out, so its count can be short.", "Energies are from the valence-band top, and states are counted down to −12 eV, or −17 for K 3p and Te 5s. A shell may have gaps between its marks, so its centre is a mean and needn't be a level. Weight in a distant band can pull a mark far out, and the centre too.", "In reality the 5f states of U are much changed by spin–orbit coupling and by correlation, which are left out, so their figures are only a rough guide.", "The shares of the highest filled and the lowest empty state are means over any states that are degenerate with them. Those within 0.3 eV can differ, since a flatter band nearby can outweigh that state.", "The rest of the states lies in shells that aren't named, such as most elements' outer s, or in no orbital, as between the atoms. Most metals' empty p shells aren't projected on, so their neighbours' counts and shares take in part of that weight.", "The d shell of U is wide enough to take in part of the neighbours' states, so its weight in the filled states can be too high.", "These states are calculated without spin–orbit coupling, which would split Te 5p.", "The remaining notes are on the crystal's structure and ground state.", "Where empty 5f levels set the gap, that in r²SCAN can be far narrower than a hybrid functional's, and we haven't tested it against measurement.", "With spin–orbit coupling a gap in r²SCAN is usually too narrow, so it needn't be nearer the real one than the gap without."], "structure": {"cell": {"a": 6.918, "b": 7.005, "c": 7.995, "alpha": 101.92, "beta": 104.01, "gamma": 99.18}, "sites": [["K", "2i", 0.3973, 0.704, 0.8398], ["U", "1a", 0, 0, 0], ["U", "2i", 0.1673, 0.6015, 0.2377], ["Te", "2i", 0.3168, 0.1616, 0.4863], ["O", "2i", 0.0095, 0.681, 0.9758], ["O", "2i", 0.0513, 0.3971, 0.675], ["O", "2i", 0.1908, 0.9606, 0.2715], ["O", "2i", 0.2344, 0.0354, 0.933], ["O", "2i", 0.2637, 0.3575, 0.3646], ["O", "2i", 0.397, 0.6105, 0.1611], ["O", "2i", 0.4093, 0.8082, 0.5184]], "relaxed_in": "r²SCAN", "starting_structure": "a measured one from the Crystallography Open Database"}, "values": {"filled_shells": {"K 3p": {"electrons_per_atom": 6.0, "centre_eV": -11.37, "lower_mark_eV": -11.7, "upper_mark_eV": -11.2}, "U 6d": {"electrons_per_atom": 1.7, "centre_eV": -3.38, "lower_mark_eV": -4.9, "upper_mark_eV": -2.2}, "U 5f": {"electrons_per_atom": 2.5, "centre_eV": -1.88, "lower_mark_eV": -3.2, "upper_mark_eV": -0.5}, "Te 5s": {"electrons_per_atom": 1.3, "centre_eV": -8.05, "lower_mark_eV": -9.7, "upper_mark_eV": -1.2}, "Te 5p": {"electrons_per_atom": 1.9, "centre_eV": -4.14, "lower_mark_eV": -5.3, "upper_mark_eV": -1.3}, "O 2p": {"electrons_per_atom": 4.6, "centre_eV": -2.39, "lower_mark_eV": -4.5, "upper_mark_eV": -0.8}}, "shares_within_0.3_eV_of_the_valence_band_top_percent": {"O 2p": 69, "U 5f": 20, "Te 5s": 1, "Te 5p": 1, "the rest": 9}, "shares_within_0.3_eV_of_the_conduction_band_bottom_percent": {"U 5f": 96, "O 2p": 2, "Te 5p": 1, "the rest": 1}, "shares_of_the_highest_filled_state_percent": {"O 2p": 64, "U 5f": 23, "Te 5s": 3, "Te 5p": 2, "the rest": 9}, "shares_of_the_lowest_empty_state_percent": {"U 5f": 99}}, "ground_state": {"method": "r²SCAN", "program": "our DFT code", "energy_above_hull_meV_per_atom": 0, "magnetic_order": "none"}, "notes_on_the_results": {"notes": ["The highest energy at which K 3p holds most of the states is −11.10 eV, and the next band begins 1.25 eV above that."]}, "run_times": {"this_property": ["Our DFT code, r²SCAN single point with density of states (21 atoms, 4×4×4 k-mesh, 648-point k-mesh for the density of states): 92 s on 16 vCPUs (AMD EPYC)."]}}